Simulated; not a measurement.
{"title": "Selective deposition: binding and first reactions of Ru(EtCp)₂ [bis(ethylcyclopentadienyl)ruthenium] on AlN(0001), with NH₂ on three in four of the top Al atoms and NH₃ on the rest", "notation": "A star marks what is bound to the surface. EtCp is ethylcyclopentadienyl.", "series": [{"series": "Selective deposition: Ru(EtCp)₂ [bis(ethylcyclopentadienyl)ruthenium] on each surface", "what_changes": "the surface"}, {"series": "Selective deposition: each precursor on AlN(0001), with NH₂ on three in four of the top Al atoms and NH₃ on the rest", "what_changes": "the precursor"}], "method": {"slab": "The slab was cut from the bulk crystal, with 4 bilayers, and H on three in four of the back's N atoms, which fills its bands. The lowest 2 bilayers and those H are held. The best arrangements from annealing with the learned potential PET-MAD-S were at most 0.01 eV lower in DFT. For this record DFT relaxed all but the 57 held atoms of the slab's 144 (Al₄₈N₆₀H₃₆), in a periodic cell of 10.75 by 10.75 Å at 120° (1.00 nm²) that is 32.5 Å high.", "dft": "Plane-wave PAW DFT, with a cutoff of 510 eV (around which the plane waves fade out), the Γ point alone, Gaussian smearing of 0.01 eV and a dipole correction. Each gas is one molecule in a box, at the same cutoff. Structures were converged on r²SCAN+rVV10's own forces, to 0.03 eV/Å unless a doubt says otherwise, by our optimiser, in which a learned potential only chooses the next point. Each energy is then a single point with a search for lower electronic states, magnetic ones included. The values in HSE06-D3(BJ), optB88-vdW, rev-vdW-DF2 and ωB97M-V are such single points on r²SCAN+rVV10's structures, and not those methods' own minima or saddles. ωB97M-V was run only where r²SCAN+rVV10 gives the slab a gap of over 1.2 eV in all the states concerned.", "search_for_poses": "Poses of the whole molecule were proposed by the learned potential PET-MAD-S 1.6.0 and another learned potential, from 240 starts and by brief heating. DFT relaxed 7 of the lowest. The bound state is the lowest that stayed whole, of those and of the reactions' own starts, and a lower one may exist.", "search_for_reactions": "The sorts of reaction were chosen by rule, from the molecule's groups and the face's sites. Each was searched with the potential PET-MAD (PET-MAD-S 1.6, learned from r²SCAN without spin), with D3(BJ) added, from many docked starts at a few sites of each kind and from the lowest poses, by climbing from half-made bonds and by driving them. A second search with a learned potential proposed further paths. DFT followed the likeliest paths of the likeliest sorts, going by their tops and by how firmly their products are held. A product is its own path's, and a lower one may lie at another site. A saddle has a negative curvature in DFT, and was followed down on both sides. No barrier was searched for between the gas, the bound state and a path's own start. A lower path, or another reaction altogether, may exist.", "warnings": "The optimiser's points go through the program's interface for dynamics, which can warn of a trajectory's energy whenever the search jumps to an unrelated structure. A real change of electronic state at a given structure shows against its single point, and is then listed as a doubt.", "states": "All of these are r²SCAN+rVV10's, unless a key names another method. An atom's number is its place in the cell, and a bonded neighbour is any atom within about 1.3 times the sum of the covalent radii, which at a saddle can be a mere contact. Energies count from the surface before the step, with any arriving gas far away. An imaginary wavenumber is from DFT's curvature along a direction that the optimiser's model gave, so its size is a lower limit. A slab's gap and edges are those of the whole thin slab at its k-points, surface states and underside included, so they aren't the material's own. Where a molecule has no bound empty level, its LUMO is a state of its box. The dipole is the whole cell's, and is positive where its positive end is on top. Lists of vibrations hold the other atoms still, and so can give a smaller imaginary one. Positions are those of the molecule and the atoms that hold it, with the vacuum along +z."}, "known_errors": ["This method's transition states missed our check against measurements: r²SCAN+rVV10 put 18 of 19, mostly of small molecules on silicon and metals, lower against the gas than experiments do, and was off by 0.38 eV on average (76% of their mean size, or 3.7 decades in a rate at 250 °C), and rev-vdW-DF2 by 0.30 eV (59%). A second check judged r²SCAN+rVV10's mean errors by pass marks that we fixed beforehand. Its measurements are mostly of small molecules, and its desorptions mostly of weakly bound ones, near 200 K. The 55 free-energy barriers to desorption from metals were 22% off, mostly too high, which passes, but is no better than guessing one value for all (rev-vdW-DF2 was 30% off, mostly too low, and misses). Without Au and Ag r²SCAN+rVV10's error is 32%, which would miss. The 31 on bare oxides and graphite were 18% off, which passes (rev-vdW-DF2 was 29% off, and misses). The 20 prefactors of desorption were 1.5 decades off, mostly too high, which only just passes, but is no better than guessing one value for all. The 16 free-energy barriers to a first reaction on metals were 26% off, mostly too low, which misses (rev-vdW-DF2 was 26% off, mostly too low, and misses). The 14 free-energy barriers to a layer's decomposition on metals were 51% off, mostly too high, which misses, and is no better than guessing one value for all (rev-vdW-DF2 was 50% off, and misses). The worst was four times too high, in a perfect layer that left its fragments no free site, and 3 more layers gave no value. The 10 chances that a precursor reacts at a collision were 4.2 decades off, too high in 8, which misses, and is no better than guessing one value for all (rev-vdW-DF2 was 4.0 decades off, too high in 8, and misses). About half of those references are our estimates from the dose that saturates a face, whereas the calculation is for its best site. The 12 chances that H₂ or CH₄ reacts at a collision with a metal were 1.6 decades off, too high in 12, which passes (rev-vdW-DF2 was 1.0 decades off, too high in 10, and passes). The 43 full layers' densities were 27% off, which misses. On metals the outcome was right for 42 of 43 molecules that react on heating, and 18 of 27 that leave whole, which misses. Another 5 of its slowest cases hadn't ended. No rate was checked for a precursor of Mo, Ru or Hf, on a native oxide, or for any precursor on a layer.", "In r²SCAN+rVV10, 39 bound states moved by 0.02 eV on average (1% of the binding), and by 0.2 eV at most. The tops of 34 fastest reactions moved by 0.11 eV (11% of the barrier): four were lower by 0.1 to 0.5 eV, and three were higher, the worst by 0.8 and 1.2 eV. Once a slower reaction's top fell by 0.5 eV, which made it the fastest. Both searches share their potentials and their rules for sites, so they can miss the same path.", "Outside the rates, energies are electronic ones, extrapolated to no smearing, with no zero-point, thermal or entropy terms and no spin–orbit coupling. They hold for this slab and coverage, and the slab's size wasn't varied for this case.", "The face is one ideal slab, without steps, defects or impurities other than any that its description names, and it carries one such molecule in each cell.", "These are calculated steps on ideal slabs, and no forecast of whether or where a film grows, even where the methods agree. A rule that we built on such steps called 22 of 50 published cases of selective deposition rightly (44%), where always saying “no selectivity” gets 25."], "doubts": ["Some of these results are doubtful; see the notes after them."], "binding": {"value": {"quantity": "adsorption energy, which is negative where it binds. With its sign turned it's the barrier to desorption, if none lies in the way of adsorption", "eV": {"r²SCAN+rVV10": -0.82, "HSE06-D3(BJ)": -0.85, "optB88-vdW": -1.01, "rev-vdW-DF2": -0.71, "ωB97M-V": -0.94}, "agreement": "The slab's 5 methods with dispersion agree on the sign, and span 0.30 eV, or 37% of r²SCAN+rVV10's value."}, "relaxed_poses_above_the_lowest_in_r²SCAN+rVV10_eV": "0.00, 0.02, 0.09, 0.15, 0.15, 0.17, 0.21. These are the relaxations' own energies, before any search for a lower magnetic state.", "held_by": "no bond or hydrogen bond, going by distances", "shortest_distances_Å": {"its H to the face's N": 2.46}, "states": {"the surface alone": {"bonded_neighbours_Å": {"N139": "H141 1.01, H140 1.02, Al95 1.87", "N142": "H144 1.01, H143 1.01, Al96 1.85"}, "bader_charges_e": {"N139": -1.53, "N142": -1.52}, "gap_eV": {"r²SCAN+rVV10": 2.88, "HSE06-D3(BJ)": 3.47}, "band_edges_from_the_vacuum_eV": {"r²SCAN+rVV10": {"highest_filled": -5.23, "lowest_empty": -2.35}, "HSE06-D3(BJ)": {"highest_filled": -5.87, "lowest_empty": -2.41}}, "dipole_e_Å": -0.86}, "the free molecule": {"bonded_neighbours_Å": {"Ru145": "10 C at 2.18 to 2.19", "H153": "C146 1.08", "H169": "C162 1.08"}, "bader_charges_e": {"Ru145": 0.66, "H153": 0.04, "H169": 0.04}, "homo_lumo_gap_eV": {"r²SCAN+rVV10": 4.27, "HSE06-D3(BJ)": 5.01}}, "the bound molecule": {"bonded_neighbours_Å": {"N139": "H141 1.01, H140 1.02, Al95 1.86", "N142": "H144 1.01, H143 1.02, Al96 1.86", "Ru145": "10 C at 2.17 to 2.19", "H153": "C146 1.08", "H169": "C162 1.08"}, "bader_charges_e": {"N139": -1.52, "N142": -1.54, "Ru145": 0.66, "H153": 0.07, "H169": 0.06, "sum over the atoms from the gas": -0.03}, "gap_eV": {"r²SCAN+rVV10": 2.11, "HSE06-D3(BJ)": 2.77}, "dipole_e_Å": -0.95}}, "vibrations": {"method": "r²SCAN+rVV10, harmonic, with imaginary wavenumbers written as negative", "moving_atoms": "C14H18Ru", "zero_point_energy_less_the_reactants_eV": 0.01, "wavenumbers_per_cm": [3222, 3222, 3211, 3208, 3204, 3202, 3199, 3193, 3093, 3089, 3089, 3085, 3036, 3035, 3017, 3013, 2993, 2989, 1500, 1497, 1493, 1488, 1485, 1482, 1468, 1467, 1416, 1413, 1400, 1397, 1389, 1387, 1381, 1374, 1332, 1331, 1286, 1285, 1256, 1254, 1220, 1218, 1096, 1091, 1080, 1075, 1069, 1063, 1058, 1057, 1033, 1031, 990, 986, 920, 906, 900, 889, 872, 869, 849, 847, 828, 823, 814, 809, 792, 788, 641, 632, 621, 615, 596, 585, 469, 466, 425, 413, 391, 390, 371, 337, 294, 262, 240, 232, 196, 163, 140, 100, 78, 71, 59, 56, 50, 45, 34, 17, 16]}, "positions_Å": "Al95 -3.59 6.21 15.06; Al96 -6.28 10.86 15.06; N139 -3.71 6.23 16.92; H140 -3.72 5.29 17.29; H141 -2.91 6.65 17.39; N142 -6.24 10.83 16.92; H143 -5.45 11.41 17.19; H144 -7.04 11.27 17.36; Ru145 -5.18 8.30 21.16; C146 -4.95 10.22 20.16; C147 -5.58 10.43 21.42; C148 -6.91 11.07 21.67; C149 -7.87 10.95 20.49; C150 -4.66 9.98 22.43; C151 -3.48 9.50 21.79; C152 -3.65 9.65 20.38; H153 -5.39 10.44 19.19; H154 -7.36 10.62 22.56; H155 -6.76 12.13 21.91; H156 -7.50 11.50 19.62; H157 -8.85 11.37 20.74; H158 -8.00 9.91 20.20; H159 -4.84 10.01 23.49; H160 -2.60 9.10 22.28; H161 -2.94 9.39 19.61; C162 -5.39 6.43 20.05; C163 -4.79 6.14 21.32; C164 -3.47 5.48 21.56; C165 -2.51 5.56 20.38; C166 -5.73 6.54 22.32; C167 -6.90 7.06 21.67; C168 -6.68 7.00 20.27; H169 -4.90 6.28 19.09; H170 -3.01 5.92 22.45; H171 -3.65 4.42 21.80; H172 -2.36 6.59 20.07; H173 -2.90 5.00 19.52; H174 -1.54 5.13 20.63; H175 -5.58 6.45 23.39; H176 -7.78 7.44 22.16; H177 -7.38 7.31 19.51"}, "reactions": [{"sort": "exchange of its EtCp with the face's N–H", "equation": "N–H* + Ru(EtCp)₂ → N–Ru(EtCp)* + EtCpH", "reacting_bonds": {"where_the_path's_search_began": "at an NH₂ bonded to one Al, with the proton of a neighbour, an NH₃ bonded to one Al", "bonds_to_form": ["H123–C146", "Ru145–N133"], "bonds_to_break": ["N122–H123"], "bonds_free_to_break_or_stay": ["Ru145–C146", "Ru145–C147", "Ru145–C150", "Ru145–C151", "Ru145–C152"]}, "outcome": "Two saddles were found on the path.", "doubts": ["Some of these results are doubtful; see the notes after them."], "values": [{"quantity": "barrier, from the bound molecule to the highest saddle", "eV": {"r²SCAN+rVV10": 3.57, "HSE06-D3(BJ)": 3.73, "optB88-vdW": 3.41, "rev-vdW-DF2": 3.5}, "agreement": "The slab's 4 methods with dispersion span 0.32 eV, or 9% of r²SCAN+rVV10's value."}, {"quantity": "energy of the highest saddle, from the reactants apart", "eV": {"r²SCAN+rVV10": 2.75, "HSE06-D3(BJ)": 2.88, "optB88-vdW": 2.4, "rev-vdW-DF2": 2.79}, "agreement": "The slab's 4 methods with dispersion agree on the sign, and span 0.48 eV, or 17% of r²SCAN+rVV10's value."}, {"quantity": "energy of the path's last minimum, from the reactants apart. It lies near or above the products apart, and no barrier between the two is known", "eV": {"r²SCAN+rVV10": 2.65, "HSE06-D3(BJ)": 2.77, "optB88-vdW": 2.28, "rev-vdW-DF2": 2.7}, "agreement": "The slab's 4 methods with dispersion agree on the sign, and span 0.49 eV, or 18% of r²SCAN+rVV10's value."}, {"quantity": "reaction energy with the by-product in the gas, from the reactants apart", "eV": {"r²SCAN+rVV10": 1.0, "HSE06-D3(BJ)": 0.92, "optB88-vdW": 0.81, "rev-vdW-DF2": 1.05}, "agreement": "The slab's 4 methods with dispersion agree on the sign, and span 0.24 eV, or 24% of r²SCAN+rVV10's value."}], "notes": ["Where two minima follow each other on the path, the saddle between them wasn't located. They can differ in conformation or in bonding."], "states": [{"state": "the path's start", "is": "a minimum", "energy_eV": -0.77, "lengths_Å": {"H123–C146": 3.27, "Ru145–N133": 4.2, "N122–H123": 1.02, "Ru145–C146": 2.18, "Ru145–C147": 2.19, "Ru145–C150": 2.17, "Ru145–C151": 2.18, "Ru145–C152": 2.18}, "bonded_neighbours_Å": {"N122": "H123 1.02, H125 1.03, H124 1.05, Al90 1.93", "H123": "N122 1.02", "N133": "H135 1.01, H134 1.02, Al93 1.86", "Ru145": "10 C at 2.17 to 2.19", "C146": "H153 1.08, C152 1.43, C147 1.43, Ru145 2.18", "C147": "C146 1.43, C150 1.43, C148 1.50, Ru145 2.19", "C150": "H159 1.08, C151 1.43, C147 1.43, Ru145 2.17", "C151": "H160 1.08, C152 1.43, C150 1.43, Ru145 2.18", "C152": "H161 1.08, C151 1.43, C146 1.43, Ru145 2.18"}, "bader_charges_e": {"N122": -1.44, "H123": 0.43, "N133": -1.52, "Ru145": 0.66, "C146": -0.12, "C147": -0.09, "C150": -0.12, "C151": -0.11, "C152": -0.12, "sum over the atoms from the gas": -0.02}, "gap_eV": {"r²SCAN+rVV10": 2.32, "HSE06-D3(BJ)": 2.99}, "dipole_e_Å": -0.82}, {"state": "saddle 1", "is": "a saddle", "energy_eV": 1.65, "lengths_Å": {"H123–C146": 2.98, "Ru145–N133": 3.15, "N122–H123": 1.02, "Ru145–C146": 2.17, "Ru145–C147": 2.59, "Ru145–C150": 3.13, "Ru145–C151": 3.02, "Ru145–C152": 2.38}, "angles_deg": {"N122–H123–C146": 93, "Ru145–C146–H123": 119, "C146–Ru145–N133": 88, "C147–Ru145–N133": 118, "C150–Ru145–N133": 135, "C151–Ru145–N133": 121, "C152–Ru145–N133": 93}, "imaginary_wavenumber_per_cm": 46, "bonded_neighbours_Å": {"N122": "H123 1.02, H125 1.03, H124 1.04, Al90 1.92", "H123": "N122 1.02", "N133": "H135 1.02, H134 1.02, Al93 1.89", "Ru145": "C166 2.07, C167 2.11, C163 2.12, C168 2.15, C162 2.16, C146 2.17, C152 2.38", "C146": "H153 1.08, C147 1.42, C152 1.44, Ru145 2.17", "C147": "C146 1.42, C150 1.44, C148 1.50", "C150": "H159 1.08, C151 1.38, C147 1.44", "C151": "H160 1.08, C150 1.38, C152 1.44", "C152": "H161 1.08, C146 1.44, C151 1.44, Ru145 2.38"}, "bader_charges_e": {"N122": -1.43, "H123": 0.44, "N133": -1.53, "Ru145": 0.64, "C146": -0.21, "C147": -0.07, "C150": -0.06, "C151": -0.05, "C152": -0.17}, "gap_eV": {"r²SCAN+rVV10": 1.55, "HSE06-D3(BJ)": 2.0}, "dipole_e_Å": -0.98}, {"state": "intermediate 1", "is": "a minimum", "energy_eV": 1.42, "lengths_Å": {"H123–C146": 2.87, "Ru145–N133": 2.55, "N122–H123": 1.02, "Ru145–C146": 2.27, "Ru145–C147": 3.14, "Ru145–C150": 3.61, "Ru145–C151": 3.21, "Ru145–C152": 2.33}}, {"state": "intermediate 2", "is": "a minimum", "energy_eV": 1.49, "lengths_Å": {"H123–C146": 2.8, "Ru145–N133": 2.54, "N122–H123": 1.02, "Ru145–C146": 2.28, "Ru145–C147": 3.21, "Ru145–C150": 3.65, "Ru145–C151": 3.21, "Ru145–C152": 2.31}}, {"state": "saddle 2", "is": "a saddle", "energy_eV": 2.75, "lengths_Å": {"H123–C146": 1.27, "Ru145–N133": 2.37, "N122–H123": 1.48, "Ru145–C146": 2.44, "Ru145–C147": 3.49, "Ru145–C150": 3.93, "Ru145–C151": 3.35, "Ru145–C152": 2.26}, "angles_deg": {"N122–H123–C146": 150, "Ru145–C146–H123": 114, "C146–Ru145–N133": 94, "C147–Ru145–N133": 112, "C150–Ru145–N133": 124, "C151–Ru145–N133": 121, "C152–Ru145–N133": 103}, "imaginary_wavenumber_per_cm": 684, "bonded_neighbours_Å": {"N122": "H124 1.02, H125 1.02, Al90 1.88", "H123": "C146 1.27", "N133": "H135 1.02, H134 1.04, Al93 1.97, Ru145 2.37", "Ru145": "C163 2.10, C167 2.10, C166 2.11, C162 2.12, C168 2.16, C152 2.26, C146 2.44, N133 2.37", "C146": "H153 1.12, H123 1.27, C147 1.45, C152 1.49, Ru145 2.44", "C147": "C150 1.38, C146 1.45, C148 1.49", "C150": "H159 1.08, C147 1.38, C151 1.42", "C151": "H160 1.08, C152 1.39, C150 1.42", "C152": "H161 1.09, C151 1.39, C146 1.49, Ru145 2.26"}, "bader_charges_e": {"N122": -1.46, "H123": 0.33, "N133": -1.53, "Ru145": 0.73, "C146": -0.22, "C147": -0.03, "C150": -0.05, "C151": -0.04, "C152": -0.17}, "gap_eV": {"r²SCAN+rVV10": 1.77, "HSE06-D3(BJ)": 2.7}, "dipole_e_Å": -0.68}, {"state": "the path's end", "is": "a minimum", "energy_eV": 2.65, "lengths_Å": {"H123–C146": 1.11, "Ru145–N133": 2.31, "N122–H123": 2.03, "Ru145–C146": 2.48, "Ru145–C147": 3.54, "Ru145–C150": 3.94, "Ru145–C151": 3.35, "Ru145–C152": 2.29}, "bonded_neighbours_Å": {"N122": "H125 1.01, H124 1.02, Al90 1.84", "H123": "C146 1.11", "N133": "H135 1.03, H134 1.04, Al93 1.99, Ru145 2.31", "Ru145": "C163 2.11, C167 2.11, C162 2.12, C166 2.13, C168 2.15, C152 2.29, C146 2.48, N133 2.31", "C146": "H123 1.11, H153 1.13, C147 1.48, C152 1.50, Ru145 2.48", "C147": "C150 1.36, C146 1.48, C148 1.49", "C150": "H159 1.08, C147 1.36, C151 1.43", "C151": "H160 1.08, C152 1.38, C150 1.43", "C152": "H161 1.09, C151 1.38, C146 1.50, Ru145 2.29"}, "bader_charges_e": {"N122": -1.5, "H123": 0.17, "N133": -1.52, "Ru145": 0.75, "C146": -0.09, "C147": -0.03, "C150": -0.04, "C151": -0.03, "C152": -0.15}, "gap_eV": {"r²SCAN+rVV10": 1.57, "HSE06-D3(BJ)": 2.54}, "dipole_e_Å": -0.36}, {"state": "the surface after the step", "is": "a minimum", "lengths_Å": {"Ru145–N133": 2.21}, "bonded_neighbours_Å": {"N122": "H125 1.01, H124 1.02, Al90 1.87, Ru145 2.18", "N133": "H135 1.01, H134 1.03, Al93 1.89, Ru145 2.21", "Ru145": "C167 2.12, C162 2.12, C166 2.12, C168 2.15, C163 2.16, N122 2.18, N133 2.21, N110 2.22"}, "bader_charges_e": {"N122": -1.42, "N133": -1.47, "Ru145": 0.85}, "gap_eV": {"r²SCAN+rVV10": 1.2, "HSE06-D3(BJ)": 1.83}, "band_edges_from_the_vacuum_eV": {"r²SCAN+rVV10": {"highest_filled": -4.0, "lowest_empty": -2.8}, "HSE06-D3(BJ)": {"highest_filled": -4.65, "lowest_empty": -2.83}}, "dipole_e_Å": -1.11, "other_bonds_since_the_reactants": "N110–Ru145 and N122–Ru145 formed"}, {"state": "the leaving gas", "is": "a molecule of C₇H₁₀", "lengths_Å": {"H123–C146": 1.1}, "bonded_neighbours_Å": {"H123": "C146 1.10", "C146": "H123 1.10, H153 1.10, C152 1.50, C147 1.50", "C147": "C150 1.35, C148 1.49, C146 1.50", "C150": "H159 1.08, C147 1.35, C151 1.46", "C151": "H160 1.08, C152 1.35, C150 1.46", "C152": "H161 1.08, C151 1.35, C146 1.50"}, "bader_charges_e": {"H123": 0.02, "C146": 0.01, "C147": -0.04, "C150": -0.05, "C151": -0.04, "C152": -0.05}, "homo_lumo_gap_eV": {"r²SCAN+rVV10": 3.97, "HSE06-D3(BJ)": 4.78}}], "vibrations_at_its_top": {"method": "r²SCAN+rVV10, harmonic, with imaginary wavenumbers written as negative", "moving_atoms": "C14H23N2Ru", "zero_point_energy_less_the_reactants_eV": -0.17, "wavenumbers_per_cm": [3400, 3365, 3336, 3229, 3214, 3204, 3202, 3191, 3172, 3109, 3096, 3090, 3089, 3086, 3084, 3057, 3042, 3016, 3008, 2986, 2977, 2800, 1633, 1602, 1581, 1537, 1498, 1494, 1489, 1489, 1472, 1466, 1462, 1439, 1414, 1406, 1400, 1390, 1389, 1387, 1375, 1358, 1332, 1331, 1286, 1284, 1246, 1244, 1222, 1221, 1157, 1098, 1084, 1083, 1072, 1066, 1065, 1062, 1058, 1053, 1032, 1003, 985, 983, 976, 960, 930, 906, 900, 896, 853, 846, 840, 834, 830, 815, 811, 789, 787, 704, 680, 658, 646, 638, 608, 604, 597, 573, 497, 488, 461, 448, 405, 397, 383, 376, 357, 318, 307, 304, 283, 269, 249, 237, 213, 186, 167, 131, 122, 105, 98, 91, 76, 71, 59, 54, 38, 33, 28, -687]}, "positions_Å": {"saddle 2": "Al90 4.46 1.54 15.01; Al93 7.15 0.02 15.09; N122 4.59 1.56 16.89; H123 4.30 1.02 18.23; H124 5.54 1.21 17.04; H125 4.66 2.55 17.14; N133 7.28 -0.01 17.06; H134 7.38 -1.04 17.15; H135 8.24 0.32 17.18; Ru145 7.07 0.05 19.42; C146 4.69 0.59 19.35; C147 3.75 0.42 20.45; C148 2.76 -0.69 20.53; C149 3.40 -2.08 20.60; C150 3.94 1.47 21.33; C151 5.03 2.26 20.90; C152 5.58 1.72 19.74; H153 5.09 -0.36 18.92; H154 2.12 -0.54 21.40; H155 2.12 -0.66 19.64; H156 4.01 -2.27 19.71; H157 2.64 -2.86 20.65; H158 4.04 -2.17 21.48; H159 3.34 1.66 22.21; H160 5.33 3.20 21.34; H161 6.13 2.33 19.04; C162 9.09 -0.27 19.98; C163 8.41 0.54 20.97; C164 8.80 1.92 21.40; C165 9.31 2.82 20.29; C166 7.33 -0.25 21.50; C167 7.33 -1.51 20.81; C168 8.44 -1.54 19.91; H169 9.94 0.05 19.39; H170 7.94 2.38 21.89; H171 9.57 1.81 22.18; H172 8.55 2.98 19.53; H173 10.19 2.40 19.80; H174 9.60 3.80 20.69; H175 6.61 0.08 22.23; H176 6.62 -2.30 20.95; H177 8.71 -2.37 19.28", "the surface after the step": "Al90 4.49 1.54 15.03; Al93 7.15 0.00 15.05; N122 4.59 1.55 16.90; H124 5.20 2.34 17.12; H125 3.68 1.82 17.27; N133 7.10 -0.10 16.94; H134 7.26 -1.10 17.12; H135 7.88 0.36 17.39; Ru145 5.35 0.06 18.29; C162 6.47 0.08 20.09; C163 5.64 1.25 20.06; C164 6.06 2.67 20.28; C165 7.57 2.88 20.36; C166 4.28 0.77 19.98; C167 4.30 -0.66 19.98; C168 5.67 -1.11 20.06; H169 7.56 0.08 20.12; H170 5.64 3.31 19.48; H171 5.60 3.03 21.21; H172 8.07 2.51 19.47; H173 7.98 2.35 21.22; H174 7.81 3.93 20.47; H175 3.40 1.39 19.95; H176 3.42 -1.30 19.94; H177 6.02 -2.12 20.15"}, "notes_on_the_results": {"doubts": ["Another proposed path, which might be lower, came to nothing in DFT. It reacted in another way first."]}}], "rates": {"about": "Rates are by transition-state theory, from each named method's energies on r²SCAN+rVV10's structures, with a value for each temperature. The spread is the range of the methods' logarithms. rev-vdW-DF2 and optB88-vdW are close kin, so their agreement shows little. Gases are ideal, with their translation, rigid rotation, symmetry number and spin. Calculated vibrations are r²SCAN+rVV10's harmonic ones, of the whole molecule and of the surface's light atoms that it engages. A small imaginary one counts as real, and any under 50 cm⁻¹ is raised to that. Every site is taken to cover 0.2 nm², to match the calculated one, to ignore its neighbours and to trap each molecule that strikes it while it's empty. Desorption follows from that by detailed balance. “At once” marks a constant over kT/h, about 10¹³ s⁻¹, where this theory fails and no spread is given. A reaction's rate is how fast an unreacted site is converted for good, if that were its only reaction. A product can fall back until its by-product leaves, or until a further step uses it up, which is assumed to take a second. Only the time that a site spends unreacted is counted, so a rate can exceed that step's. The rate includes the wait for a molecule, so it can't exceed the collisions, and methods that all reach that limit may still differ on the barrier. Tunnelling, other conformers and a weakly bound molecule's free gliding are left out, so the spread isn't the whole error. These are single steps on an ideal face, and not rates of growth.", "celsius": [150, 250, 350, 450], "gas_pressure_Pa": 10, "log10_collisions_with_a_site_per_second": [4.2, 4.1, 4.1, 4.1], "the_whole_molecule": {"vibrations": "calculated", "entropy_of_adsorption_J_per_mol_K_at_250_C_and_1_bar": -180, "desorption": {"log10_prefactor_per_second_at_250_C": 17.3, "arrhenius_activation_energy_eV_at_250_C": {"r²SCAN+rVV10": 0.71, "rev-vdW-DF2": 0.6, "optB88-vdW": 0.9, "HSE06-D3(BJ)": 0.75, "ωB97M-V": 0.83}, "log10_rate_constant_per_second": {"r²SCAN+rVV10": [8.9, 10.5, 11.6, 12.3], "rev-vdW-DF2": [10.1, 11.5, 12.5, 13.1], "optB88-vdW": [6.6, 8.7, 10.0, 11.0], "HSE06-D3(BJ)": [8.4, 10.1, 11.3, 12.1], "ωB97M-V": [7.4, 9.3, 10.6, 11.5], "spread": [3.5, 2.8, 2.5, 2.1]}}, "log10_share_of_sites_taken_if_it_did_not_react": {"r²SCAN+rVV10": [-4.7, -6.4, -7.5, -8.3], "rev-vdW-DF2": [-6.0, -7.4, -8.4, -9.0], "optB88-vdW": [-2.4, -4.5, -5.9, -7.0], "HSE06-D3(BJ)": [-4.2, -6.0, -7.2, -8.0], "ωB97M-V": [-3.2, -5.2, -6.5, -7.4], "spread": [3.6, 2.9, 2.5, 2.0]}}, "reactions": [{"equation": "N–H* + Ru(EtCp)₂ → N–Ru(EtCp)* + EtCpH", "vibrations": "calculated", "over_its_transition_state_from_the_bound_molecule": {"log10_prefactor_per_second_at_250_C": 12.9, "arrhenius_activation_energy_eV_at_250_C": {"r²SCAN+rVV10": 3.41, "rev-vdW-DF2": 3.34, "optB88-vdW": 3.25, "HSE06-D3(BJ)": 3.58}, "log10_rate_constant_per_second": {"r²SCAN+rVV10": [-27.7, -20.0, -14.7, -10.9], "rev-vdW-DF2": [-26.8, -19.2, -14.1, -10.3], "optB88-vdW": [-25.8, -18.4, -13.4, -9.7], "HSE06-D3(BJ)": [-29.7, -21.5, -16.0, -12.0], "spread": [3.9, 3.1, 2.6, 2.3]}}, "log10_reverse_rate_constant_per_second": {"r²SCAN+rVV10": [12.4, 12.4, 12.5, 12.5], "rev-vdW-DF2": [12.4, 12.5, 12.5, 12.5], "optB88-vdW": [12.1, 12.2, 12.3, 12.3], "HSE06-D3(BJ)": [12.2, 12.3, 12.4, 12.4], "spread": [0.3, 0.3, 0.2, 0.2]}, "log10_chance_that_a_colliding_molecule_reacts_before_it_leaves": {"r²SCAN+rVV10": [-36.6, -30.5, -26.3, -23.2], "rev-vdW-DF2": [-37.0, -30.8, -26.5, -23.4], "optB88-vdW": [-32.4, -27.1, -23.4, -20.8], "HSE06-D3(BJ)": [-38.1, -31.7, -27.3, -24.1], "spread": [5.7, 4.6, 3.9, 3.3]}, "log10_rate_per_site_per_second": {"r²SCAN+rVV10": [-32.4, -26.3, -22.2, -19.1], "rev-vdW-DF2": [-32.8, -26.7, -22.4, -19.4], "optB88-vdW": [-28.2, -23.0, -19.3, -16.7], "HSE06-D3(BJ)": [-33.9, -27.6, -23.2, -20.0], "spread": [5.7, 4.6, 3.9, 3.3]}}]}, "notes_on_the_results": {"doubts": ["The slab is undoped, so the field of the crystal's spontaneous polarisation isn't screened by carriers. Its lowest empty level lies at its back, which narrows its gap and can take an adsorbate's electron.", "The bound molecule comes within 2.6 Å of its periodic image, so its energy includes that contact."]}, "run_times": ["placing of the adsorbate's starts, by geometry alone: 8 s on 4 vCPUs (AMD EPYC).", "relaxations with a learned potential, and not DFT, 2 runs (177 atoms): 3 to 61 s each on one shared H100.", "anneals by molecular dynamics, and relaxations with a learned potential, and not DFT, 2 runs (160 to 177 atoms): 48 to 66 s each on one shared H100.", "search for poses with the learned potential PET-MAD-S 1.6.0 and D3 (177 atoms): 2,040 s on 16 vCPUs (AMD EPYC).", "r²SCAN+rVV10 relaxation, with the learned potential PET-MAD choosing the steps, 12 runs (144 to 177 atoms): 23 to 162 s each on 16 vCPUs (AMD EPYC).", "r²SCAN+rVV10 single point, with a search for lower electronic states, 12 runs (144 to 177 atoms): 36 to 144 s each on 16 vCPUs (AMD EPYC).", "r²SCAN+rVV10 relaxation of a molecule in the DFT code, with the learned potential PET-MAD choosing the steps (33 atoms): 253 s on 16 vCPUs (AMD EPYC).", "r²SCAN+rVV10 single point of a molecule in the DFT code, with a search for lower electronic states (33 atoms): 33 s on 16 vCPUs (AMD EPYC).", "search for the step's paths with the learned potential PET-MAD and D3(BJ) (177 atoms): 9,346 s on 16 vCPUs (AMD EPYC).", "first guesses at the step's saddles with the learned potential PET-MAD and D3(BJ) (177 atoms): 984 s on 16 vCPUs (AMD EPYC).", "searches for saddles and their ends with a learned potential, and not DFT, 3 runs (177 atoms): 48 to 536 s each on one shared H100.", "turning groups about their bonds, with no energies: 3 s on 4 vCPUs (AMD EPYC).", "checks of the proposed structures with the learned potential PET-MAD and D3(BJ) (177 atoms): 473 s on 8 vCPUs (AMD EPYC).", "r²SCAN+rVV10 search for saddles and their ends in the DFT code, with the learned potential PET-MAD choosing the steps (177 atoms): 2,471 s on 16 vCPUs (AMD EPYC).", "r²SCAN+rVV10 search for saddles and their ends in the DFT code, with the learned potential PET-MAD choosing the steps (177 atoms): 287 s on one H200.", "r²SCAN+rVV10 relaxation of a molecule in the DFT code, with the learned potential PET-MAD choosing the steps (17 atoms): 26 s on 8 vCPUs (AMD EPYC).", "r²SCAN+rVV10 single point of a molecule in the DFT code, with a search for lower electronic states (17 atoms): 39 s on 8 vCPUs (AMD EPYC).", "rev-vdW-DF2 single point of a molecule in the DFT code, with a search for lower electronic states (33 atoms): 31 s on 16 vCPUs (Intel Xeon).", "optB88-vdW single point of a molecule in the DFT code, with a search for lower electronic states (33 atoms): 23 s on 16 vCPUs (AMD EPYC).", "HSE06-D3(BJ) single point of a molecule in the DFT code, with a search for lower electronic states (33 atoms): 11 s on one H200.", "rev-vdW-DF2 single point of a molecule in the DFT code, with a search for lower electronic states (17 atoms): 21 s on 8 vCPUs (AMD EPYC).", "optB88-vdW single point of a molecule in the DFT code, with a search for lower electronic states (17 atoms): 19 s on 8 vCPUs (AMD EPYC).", "HSE06-D3(BJ) single point of a molecule in the DFT code, with a search for lower electronic states (17 atoms): 30 s on 8 vCPUs (AMD EPYC).", "rev-vdW-DF2 single point, with a search for lower electronic states, 2 runs (144 to 177 atoms): 28 to 52 s each on 16 vCPUs (AMD EPYC).", "optB88-vdW single point, with a search for lower electronic states, 2 runs (144 to 177 atoms): 27 to 39 s each on 16 vCPUs (AMD EPYC).", "HSE06-D3(BJ) single point, with a search for lower electronic states, 2 runs (144 to 177 atoms): 12 to 23 s each on one H200.", "rev-vdW-DF2 single points on 5 structures in the DFT code, with a search for lower electronic states (177 atoms): 227 s on 16 vCPUs (AMD EPYC).", "optB88-vdW single points on 5 structures in the DFT code, with a search for lower electronic states (177 atoms): 316 s on 16 vCPUs (AMD EPYC).", "HSE06-D3(BJ) single points on 5 structures in the DFT code, with a search for lower electronic states (177 atoms): 108 s on one H200.", "r²SCAN+rVV10 force constants by finite differences in the DFT code, 14 runs (33 to 177 atoms): 244 to 1,744 s each on 16 vCPUs (AMD EPYC, Intel Xeon).", "ωB97M-V single point, with a search for lower electronic states, 2 runs (144 to 177 atoms): 23 to 25 s each on one H200.", "ωB97M-V single point of a molecule in the DFT code, with a search for lower electronic states (33 atoms): 17 s on one H200.", "r²SCAN+rVV10 force constants by finite differences in the DFT code (17 atoms): 453 s on 8 vCPUs (AMD EPYC)."]}